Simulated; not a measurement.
{"formula": "Y6Te3Se2S", "space_group": "C2/m", "property": "Bader charges", "method": {"name": "r²SCAN+rVV10, with Bader's analysis of the density", "program": "our DFT code", "known_error": "In our tests on over 100 crystals, our DFT code's and VASP's mean charges of an element differed by 0.01 e in the median, and by about 0.3 e at most, in perchlorates, where our DFT code's match a calculation with all the electrons."}, "notes": ["A Bader charge is not an oxidation state: in a salt it's usually smaller, and in an alloy it also counts how the atoms share the space.", "Our own script averages the atoms' charges, and gives any maximum of the density on a bond between two like atoms of a non-metal or metalloid to those atoms.", "Electrons between the atoms, as in an electride, count as an atom's unless the density has a maximum there.", "The values leave out spin–orbit coupling."], "values": {"mean_charges_e": {"Y": 1.64, "Te": -1.45, "Se": -1.67, "S": -2.11}, "mean_basin_volumes_Å3": {"Y": 16.6, "Te": 39.5, "Se": 31.5, "S": 28.3}}, "structure": {"cell": {"a": 7.178, "b": 12.472, "c": 7.317, "beta": 109.07}, "sites": [["Y", "4i", 0.2582, 0, 0.7151], ["Y", "8j", 0.2259, 0.3431, 0.7096], ["Te", "2a", 0, 0, 0], ["Te", "4g", 0, 0.3279, 0], ["Se", "4h", 0, 0.1657, 0.5], ["S", "2d", 0, 0.5, 0.5]], "relaxed_in": "r²SCAN+rVV10", "starting_structure": "a calculated one from the Alexandria database"}, "ground_state": {"method": "r²SCAN+rVV10", "program": "our DFT code", "energy_above_hull_meV_per_atom": 35, "magnetic_order": "none"}, "run_times": {"this_property": ["Our DFT code, r²SCAN+rVV10 single point with Bader charges (12 atoms, 288 k-points): 21 s on 16 vCPUs (AMD EPYC)."]}}